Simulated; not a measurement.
{"reaction": "TiCp2Cl2 + NH3 → TiCp2Cl(NH2) + HCl", "what": "Exchange of Cl in dichlorobis(cyclopentadienyl)titanium with NH3, in the gas", "ligands": {"Cp": "cyclopentadienyl", "NH2": "amido"}, "about": "Each species is calculated as one uncharged molecule in vacuum, in its lowest form found, whatever its form in a real solid, liquid or vapour. Molecules are chosen to fill series, and some have never been made.", "series": ["Exchange of Cl in MCp2Cl2 with NH3, in the gas", "Exchange of Cl in TiCp2Cl2 with a co-reactant, in the gas"], "method": {"program": "The DFT code, in Gaussian basis sets, with all electrons and scalar relativity (X2C).", "structures": "Shapes, conformers and spins were searched with the learned potential OrbMol-v2. The lowest few of each spin were then relaxed in PBE0-D3(BJ), which also gave the harmonic vibrations. That used x2c-TZVPPall on C and H, and the energies' basis on other atoms.", "energies": "Single points on those structures, each with a search for lower electronic states, in x2c-TZVPPall (quadruple zeta from K on) with added diffuse functions, and with no counterpoise correction. Open shells are unrestricted, and so is a singlet where that lowers it. Each species has the spin that is lowest in ωB97M-V, which is the main method. ωB97M(2) is a double hybrid.", "CCSD(T)": "On restricted Hartree–Fock orbitals, in x2c-TZVPPall, plus MP2's change on going to x2c-QZVPPall with added diffuse functions. Hf to Hg instead have cc-pwCVTZ-PP and cc-pwCVQZ-PP, with core potentials. The valence is correlated, with any shells just under it, and the rest is frozen. It isn't extrapolated to a complete basis.", "thermal_terms": "An ideal gas at 1 bar, of rigid rotors with PBE0-D3(BJ)'s unscaled harmonic vibrations. The entropy of modes under about 100 cm⁻¹ is damped by Grimme's formula. Only one conformer counts, so entropies and free energies of floppy molecules are rough. All the methods share these terms, and the spin–orbit shift.", "charges_and_bond_orders": "Intrinsic charges and spin populations come from the DFT code's own form of intrinsic atomic orbitals, and bond orders are Wiberg–Mayer indices in similar orbitals.", "spin_orbit_coupling": "Only degenerate radicals' first-order lowering is counted, from their PBE0 orbitals, or for a free atom from the DFT code's built-in PBE atom."}, "check_against_measurements": "This reaction counts as unchecked, as the check had too few cases like it. On 30 measured exchange enthalpies (nearly all the mean, per ligand, of replacing all of a centre's halides, methyls or hydrides with HF or water), ωB97M-V is off by a mean of 5 kJ/mol (11%), and passes the marks that were set beforehand.", "check_of_the_search": "Of 139 random reactions that were searched again, with 2.5 times the effort and other random starts, 0 of 263 species and 2 of 32 saddles came out over 4 kJ/mol lower. The largest fall in a barrier was 41 kJ/mol (13%). The reaction enthalpies moved by a mean of 0.1 kJ/mol (0.04%). That leaves out 1 whose repeat hadn't ended.", "products_less_reactants": {"enthalpy_at_298_K_kJ_per_mol": {"ωB97M-V": 81.4, "PBE0-D3(BJ)": 85.2, "r²SCAN-D4": 82.6, "ωB97M(2)": 85.4, "CCSD(T)": 79.2}, "agreement": "The 5 values agree on its sign. They span 6 kJ/mol, or 8% of ωB97M-V's.", "its_parts_kJ_per_mol": {"ωB97M-V electronic energy": 90.7, "spin–orbit shift": 0.0, "PBE0-D3(BJ) zero-point energy": -8.7, "heating to 298 K": -0.6}, "PBE0-D3(BJ)_entropy_at_298_K_J_per_mol_K": -2, "ωB97M-V_Gibbs_energy_at_1_bar_kJ_per_mol": {"298 K": 82, "500 K": 82, "700 K": 81}, "D3(BJ)_dispersion's_part_of_PBE0's_value_kJ_per_mol": 1.5}, "barrier": {"path": "One step, in the reactant's spin, in which one molecule of the co-reactant binds to the centre, and passes a hydrogen to the leaving ligand's donor atom. No other mechanism was searched, and one may be faster. Any complex of the two reactants isn't calculated here. Where a Lewis acid meets a base such as NH3 or H2O, the barrier from their complex can be higher by 100 kJ/mol or more.", "no_result": "In 32 tries the learned potential OrbMol-v2 found no saddle point that joins these reactants and products. That doesn't show that there is none."}, "species": [{"species": "TiCp2Cl2", "name": "dichlorobis(cyclopentadienyl)titanium", "formula": "C10H10Cl2Ti", "spin": "singlet", "starts_relaxed": {"by the learned potential": 32, "by DFT, until clearly higher": 1}, "in_PBE0-D3(BJ)": {"bonds_to_the_centre": [{"ligand": "Cp", "count": 2, "binds": "by 5 of its 5 possible donor atoms", "distances_Å": {"Ti–C": [2.354, 2.368, 2.379, 2.396, 2.403]}, "sum_of_those_bonds'_orders": 1.38, "ligand's_intrinsic_charge_e": -0.15}, {"ligand": "Cl", "count": 2, "distances_Å": {"Ti–Cl": 2.319}, "bond_order": 0.79, "relaxed_force_constant_N_per_m": 143, "ligand's_intrinsic_charge_e": -0.45}], "angles_degrees": {"Cl–Ti–Cl": [97], "Cl–Ti–Cp": [105, 107], "Cp–Ti–Cp": [131]}, "centre's_charge_e": {"intrinsic": 1.2, "Bader": 1.88}, "dipole_moment_D": 4.92, "highest_filled_level_eV": -6.71, "orbital_gap_eV": 4.3, "zero_point_energy_kJ_per_mol": 457.0, "entropy_at_298_K_J_per_mol_K": 453, "strongest_harmonic_infrared_bands_[cm⁻¹,km/mol]": [[248, 27], [384, 36], [408, 32], [422, 32], [844, 282]], "atoms_Å": "Ti 0.000 0.000 0.000; C -0.469 -0.637 -2.269; C -1.207 0.523 -2.002; C -2.151 0.219 -0.993; C -1.984 -1.125 -0.635; C -0.917 -1.653 -1.403; H 0.352 -0.717 -2.960; H -1.046 1.493 -2.441; H -2.842 0.915 -0.547; H -2.556 -1.659 0.106; H -0.532 -2.659 -1.358; C 1.423 -0.187 1.918; C 0.164 0.208 2.388; C -0.761 -0.807 2.076; C -0.048 -1.864 1.458; C 1.293 -1.474 1.348; H 2.321 0.408 1.931; H -0.072 1.157 2.837; H -1.816 -0.789 2.298; H -0.467 -2.797 1.118; H 2.081 -2.033 0.870; Cl 2.060 0.220 -1.041; Cl -0.360 2.263 0.356"}}, {"species": "NH3", "name": "ammonia", "formula": "H3N", "smiles": "N", "spin": "singlet"}, {"species": "TiCp2Cl(NH2)", "name": "amidochlorobis(cyclopentadienyl)titanium", "formula": "C10H12ClNTi", "spin": "singlet", "starts_relaxed": {"by the learned potential": 32, "by DFT, until clearly higher": 1}, "in_PBE0-D3(BJ)": {"bonds_to_the_centre": [{"ligand": "Cp", "count": 1, "binds": "by 5 of its 5 possible donor atoms", "distances_Å": {"Ti–C": [2.371, 2.379, 2.379, 2.393, 2.413]}, "sum_of_those_bonds'_orders": 1.29, "ligand's_intrinsic_charge_e": -0.22}, {"ligand": "Cp", "count": 1, "binds": "by 5 of its 5 possible donor atoms", "distances_Å": {"Ti–C": [2.376, 2.391, 2.392, 2.394, 2.404]}, "sum_of_those_bonds'_orders": 1.28, "ligand's_intrinsic_charge_e": -0.23}, {"ligand": "Cl", "count": 1, "distances_Å": {"Ti–Cl": 2.375}, "bond_order": 0.68, "relaxed_force_constant_N_per_m": 119, "ligand's_intrinsic_charge_e": -0.52}, {"ligand": "NH2", "count": 1, "distances_Å": {"Ti–N": 1.914}, "bond_order": 1.09, "relaxed_force_constant_N_per_m": 289, "ligand's_intrinsic_charge_e": -0.26}], "angles_degrees": {"Cl–Ti–Cp": [105, 106], "Cl–Ti–N": [97], "Cp–Ti–Cp": [132], "Cp–Ti–N": [105, 106]}, "centre's_charge_e": {"intrinsic": 1.23, "Bader": 1.92}, "dipole_moment_D": 4.0, "highest_filled_level_eV": -6.41, "orbital_gap_eV": 5.04, "zero_point_energy_kJ_per_mol": 520.9, "entropy_at_298_K_J_per_mol_K": 457, "strongest_harmonic_infrared_bands_[cm⁻¹,km/mol]": [[442, 59], [466, 74], [655, 62], [834, 275], [1561, 52]], "atoms_Å": "Ti 0.000 0.000 0.000; C 1.849 1.467 -0.300; C 1.764 1.169 1.068; C 0.552 1.710 1.560; C -0.092 2.360 0.495; C 0.692 2.195 -0.658; H 2.641 1.161 -0.963; H 2.496 0.628 1.645; H 0.186 1.644 2.572; H -1.056 2.835 0.538; H 0.432 2.543 -1.645; C -1.088 -1.569 1.444; C 0.163 -1.293 2.006; C 1.157 -1.754 1.108; C 0.503 -2.350 0.015; C -0.881 -2.214 0.202; H -2.045 -1.289 1.852; H 0.341 -0.797 2.946; H 2.224 -1.695 1.246; H 0.995 -2.784 -0.840; H -1.656 -2.506 -0.487; Cl -2.290 0.554 -0.302; N 0.411 -0.356 -1.835; H 0.179 -1.212 -2.314; H 0.708 0.333 -2.506"}}, {"species": "HCl", "name": "hydrogen chloride", "formula": "HCl", "smiles": "Cl", "spin": "singlet"}], "run_times": ["search over shapes, conformers and spins, with the learned potential OrbMol-v2, 4 runs (2 to 25 atoms): 9 to 314 s each on 4 vCPUs (AMD EPYC).", "PBE0-D3(BJ) relaxations and vibrations, in the DFT code, 2 runs (23 to 25 atoms): 226 to 248 s each on 16 vCPUs (AMD EPYC).", "single points in four functionals, with PBE0's charges and bond orders, in the DFT code, 2 runs (23 to 25 atoms): 112 to 165 s each on 16 vCPUs (AMD EPYC).", "PBE0-D3(BJ) relaxations and vibrations, in the DFT code, 2 runs (2 to 4 atoms): 4 to 7 s each on 4 vCPUs (AMD EPYC).", "single points in four functionals, with PBE0's charges and bond orders, in the DFT code, 2 runs (2 to 4 atoms): 8 to 15 s each on 4 vCPUs (AMD EPYC).", "CCSD(T) in a triple-zeta basis, and MP2 in a quadruple-zeta one, in the DFT code, 2 runs (23 to 25 atoms): 41 to 45 s each on one H200.", "CCSD(T) in a triple-zeta basis, and MP2 in a quadruple-zeta one, in the DFT code, 2 runs (2 to 4 atoms): 3 s each on 4 vCPUs (AMD EPYC).", "search for the saddle point, with the learned potential OrbMol-v2 (27 atoms): 1,318 s on 4 vCPUs (AMD EPYC)."]}